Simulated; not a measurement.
{"formula": "Sc2AuAlC", "space_group": "P4/mmm", "property": "relaxed structure and formation energy", "method": {"name": "r²SCAN", "program": "our DFT code", "known_error": "On alloys and other crystals with few anions or none in our tests, it missed measured formation enthalpies by 0.05 eV per atom and volumes by 1.5% on average. Its competing phases and elements may have used any of our builds. Put on one zero, their energies agreed within 0.13 meV per atom in nine of ten, but about one magnetic run in fifty ended in another state."}, "notes": ["A learned potential took the relaxation's first steps, and DFT finished it. No distortion of lower symmetry was looked for, except any that an order of spins or orbitals brings, so the crystal may be unstable against one.", "The values with spin–orbit coupling rest on a further run, with no atom moved. All the others leave it out. In our tests on six compounds, our DFT code and VASP differed by 0.01 eV per atom on average in the coupling's effect on the formation energy.", "The hull is built from a list of measured and predicted phases of these elements, in the same method. Most of those were relaxed by a learned potential and then loosely by DFT, which in a few left the potential's cell as it was.", "In our tests the cohesive energies of 22 transition metals missed by 0.4 eV per atom on average, and a compound carries its elements' errors in proportion.", "The states at the Fermi level are averaged over about 0.1 eV.", "Our list of phases has no other structure of this formula, so none was compared."], "structure": {"cell": {"a": 4.549, "c": 3.891}, "sites": [["Sc", "2e", 0, 0.5, 0.5], ["Au", "1a", 0, 0, 0], ["Al", "1c", 0.5, 0.5, 0], ["C", "1d", 0.5, 0.5, 0.5]], "relaxed_in": "r²SCAN", "before_relaxation": {"source": "a calculated one from the Alexandria database", "space_group": "P4/mmm", "cell": {"a": 4.571, "c": 3.917}, "sites": [["Sc", "2e", 0, 0.5, 0.5], ["Au", "1a", 0, 0, 0], ["Al", "1c", 0.5, 0.5, 0], ["C", "1d", 0.5, 0.5, 0.5]]}}, "values": {"formation_energy_eV_per_atom": -0.67, "energy_above_hull_meV_per_atom": 65, "cohesive_energy_eV_per_atom": 5.21, "band_gap_eV": 0.0, "states_at_fermi_level_per_eV_per_atom": 0.53, "unenhanced_sommerfeld_coefficient_mJ_per_K2_per_mol_of_atoms": 1.26, "density_g_per_cm3": 6.72, "volume_Å3_per_atom": 16.1, "magnetic_order": "none", "formation_energy_with_spin_orbit_eV_per_atom": -0.686, "band_gap_with_spin_orbit_eV": 0.0, "states_at_fermi_level_with_spin_orbit_per_eV_per_atom": 0.5, "dimensions_of_bonding": 3, "is_polar": false, "nearest_neighbours_Å": {"Al–C": 1.95, "Sc–C": 2.27, "Sc–Au": 2.99}, "neighbours": {"Sc": "2 C at 2.27 Å (180° apart), 4 Au at 2.99 Å, 4 Al at 2.99 Å and 4 Sc at 3.22 Å", "Au": "8 Sc at 2.99 Å and 4 Al at 3.22 Å [cuboctahedron]", "Al": "2 C at 1.95 Å (180° apart), 8 Sc at 2.99 Å and 4 Au at 3.22 Å", "C": "2 Al at 1.95 Å (180° apart) and 4 Sc at 2.27 Å [CAl₂Sc₄ octahedron]"}, "shortest_distances_of_other_pairs_Å": {"Au–Au": 3.89, "Al–Al": 3.89}, "lowest_mixture_of_other_formulas": [{"formula": "ScAuAl", "space_group": "P-62c", "share_of_atoms": 0.467, "formation_energy_eV_per_atom": -0.824, "structure_is_from": "the Materials Project"}, {"formula": "Sc4C3", "space_group": "I-43d", "share_of_atoms": 0.311, "formation_energy_eV_per_atom": -0.641, "structure_is_from": "the Materials Project"}, {"formula": "Sc2Al2C3", "space_group": "R-3m", "share_of_atoms": 0.156, "formation_energy_eV_per_atom": -0.597, "structure_is_from": "our own calculations"}, {"formula": "ScAu2", "space_group": "I4/mmm", "share_of_atoms": 0.067, "formation_energy_eV_per_atom": -0.874, "structure_is_from": "the Materials Project"}], "energy_above_that_mixture_meV_per_atom": 65}, "notes_on_the_results": {"notes": ["The formation energy is relative to hcp Sc (ferromagnetic in r²SCAN, unlike the real metal; the moments lower that metal by about 40 meV per Sc atom), fcc Au, fcc Al and graphite.", "No lower state came from starting with parallel or opposed spins."]}, "run_times": {"relaxation_and_ground_state": ["The learned potential PET-MAD, first guess at the structure, which DFT may not use (5 atoms): 13 s on 4 vCPUs (AMD EPYC).", "Our DFT code, r²SCAN single point, 11 runs: from 4 s (5 atoms, 384 k-points, spin-polarised, light settings) to 19 s (10 atoms, 192 k-points, spin-polarised, light settings) on 4 vCPUs (AMD EPYC), summing to 2.0 min.", "Our DFT code, r²SCAN relaxation (5 atoms, 490 k-points, 5 steps): 11 s on 4 vCPUs (AMD EPYC).", "Our DFT code, r²SCAN single point with band energies (5 atoms, 504 k-points, bands at 237 k-points): 12 s on 4 vCPUs (AMD EPYC).", "Our DFT code, r²SCAN single point with density of states (5 atoms, 250 k-points, 2,000-point k-mesh for the density of states): 13 s on 4 vCPUs (AMD EPYC).", "Our DFT code, r²SCAN+SOC single point with density of states (5 atoms, 250 k-points, 2,000-point k-mesh for the density of states): 11 s on 16 vCPUs (AMD EPYC).", "Together these used 14 vCPU-minutes."]}}